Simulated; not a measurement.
{"material": "monolayer PdSe₂ on V(110)", "family": "contacts to monolayer semiconductors", "design": {"channel": "PdSe2", "contact": "V", "face": null}, "system": "monolayer PdSe₂ on V(110)", "channel": "PdSe₂", "contact": "V", "contact_structure": "bcc", "contact_face": "(110)", "method": "One unstrained sheet on a slab of the contact, relaxed in r²SCAN+rVV10 by our DFT code, with 0.1 eV of Gaussian smearing, from a structure that the learned potential PET-MAD had chosen and relaxed. The free sheet's HSE06 band edges, with spin–orbit shifts from r²SCAN in VASP, are placed by the electrostatic potential at the sheet's innermost atoms. The values are the cells' weighted mean.", "check_against_measurements": {"summary": "Against published spectra of 18 monolayers on clean conductors (such as those of Bruix et al.), hole barriers were 0.20 eV off (root mean square, and 0.64 at worst), and the change from one channel to another 0.13 eV off, while three monolayer transistors' electron barriers (Xing et al. and Liu et al.) were 0.16 to 0.63 eV under the calculated ones. The change from one contact to another is much less sure: in those spectra it was 0.23 eV off, no better than predicting no change (0.20), and in devices, mostly of thicker flakes that were calculated as one sheet, it was 0.34 eV off against 0.42, a gain that rests on one laboratory's series, with only 5 of 14 large calculated changes measured at half their size or more. One more measured contact gave no result, as its relaxation didn't settle. A later comparison, with one spectrum each of MoSSe, WSSe, PtTe₂, phosphorene, arsenene and PbI₂ (such as that of Sakano et al.), was worse: their hole barriers were 0.38 eV off (0.73 for phosphorene), and a change of channel 0.41 eV, against 0.73 for predicting none. Beyond those, only the dichalcogenides of Mo and W, PtSe₂, InSe and GaSe were compared. The other properties, the metallic compounds and most of the other contacts weren't.", "properties": {"electron barrier": {"bar": "missed, with an error of 0.23 eV in a change of contact in spectra, against 0.20 for predicting no change, though it met the bar in devices and, over all the spectra, for a change of channel", "least_change_taken_as_resolved": "0.45 eV"}, "hole barrier": {"bar": "missed, with an error of 0.23 eV in a change of contact in spectra, against 0.20 for predicting no change, though it met the bar in devices and, over all the spectra, for a change of channel", "least_change_taken_as_resolved": "0.45 eV"}}, "failed": {"a barrier's change between two contacts, against spectra": "an error in a change of 0.23 eV, against a bar of 0.40 and 0.20 for predicting no change, though it beat that against devices"}}, "limits": "This is an ideal, clean and static contact to an undoped sheet, unlike a metal that is evaporated straight onto one. The free sheet's edges are moved rigidly, which leaves out the contact's screening of the gap and the mixing of their states. Barriers read from transistors can be far lower. Only pure Fe, Co and Ni have spin, and no charge density wave is looked for, though a contact's free top layer can relax into one. The sheet can shift one thin slab's work function by up to about 0.3 eV.", "caution": "Some of these results are doubtful; see the notes after them.", "definitions": "The electron barrier is the sheet's conduction edge less the Fermi level, and the hole barrier the Fermi level less its valence edge. The spacing is between the two facing planes of atoms. The work of separation parts the two without letting either relax.", "free_sheet": {"structure": "pentagonal", "lattice_A": [5.642, 5.847], "ionisation_energy_eV": 5.971, "electron_affinity_eV": 3.726}, "values": {"electron_barrier_eV": 1.105, "hole_barrier_eV": 1.14, "work_function_of_slab_underside_eV": 5.008, "vacuum_level_change_on_adding_sheet_eV": 0.168, "rigid_work_of_separation_J_per_m2": 5.349, "spacing_between_outer_planes_A": 2.026}, "cells": [{"contact_thickness": "5 planes", "contact_strains": [0.0057, -0.0173], "area_A2": 98.95, "weight": 0.5, "values": {"electron_barrier_eV": 1.212, "hole_barrier_eV": 1.033, "work_function_of_slab_underside_eV": 5.013, "vacuum_level_change_on_adding_sheet_eV": 0.013, "rigid_work_of_separation_J_per_m2": 5.458, "spacing_between_outer_planes_A": 2.015}, "largest_force_eV_per_A": 0.037, "structure_from_learned_potential": {"cell_A": [[0.0, 5.847, 0.0], [-16.925, 0.0, 0.0], [0.0, 0.0, 27.716]], "symbols": ["Se", "Se", "Pd", "Pd", "Se", "Se", "Se", "Se", "Pd", "Pd", "Se", "Se", "Se", "Se", "Pd", "Pd", "Se", "Se", "V", "V", "V", "V", "V", "V", "V", "V", "V", "V", "V", "V", "V", "V", "V", "V", "V", "V", "V", "V", "V", "V", "V", "V", "V", "V", "V", "V", "V", "V", "V", "V", "V", "V", "V", "V", "V", "V", "V", "V", "V", "V", "V", "V", "V", "V", "V", "V", "V", "V", "V", "V", "V", "V", "V", "V", "V", "V", "V", "V", "V", "V", "V", "V", "V", "V", "V", "V", "V", "V", "V", "V", "V", "V", "V", "V", "V", "V", "V", "V"], "positions_A": [[-20.977, 3.395, 20.716], [-20.053, 5.464, 20.146], [-19.533, 5.518, 17.625], [-17.529, 7.438, 17.691], [-19.721, 8.689, 17.388], [-16.898, 4.262, 17.418], [-17.532, 1.299, 20.164], [-15.473, 6.147, 20.198], [-15.284, 6.045, 17.715], [-11.833, 7.198, 17.623], [-14.156, 8.194, 17.597], [-12.992, 4.967, 17.554], [-10.374, 3.413, 17.478], [-9.219, 6.662, 17.416], [-8.012, 4.56, 17.605], [-4.286, 7.463, 19.047], [-6.344, 8.615, 17.411], [-5.426, 5.772, 17.404], [-2.102, 4.348, 15.39], [-0.011, 2.859, 15.385], [-6.303, 4.314, 15.473], [-4.282, 2.844, 15.414], [-2.145, 1.401, 15.427], [-0.045, 0.011, 15.478], [-10.587, 4.573, 15.434], [-8.448, 2.856, 15.602], [-6.322, 1.343, 15.466], [-4.15, -0.08, 15.347], [-14.834, 4.392, 15.562], [-12.687, 3.062, 15.558], [-10.588, 1.604, 15.394], [-8.392, -0.04, 15.291], [-14.865, 1.474, 15.382], [-12.725, 0.14, 15.383], [-2.116, 0.0, 13.334], [0.0, 4.385, 13.334], [-6.347, 0.0, 13.334], [-4.231, 4.385, 13.334], [-2.116, 2.923, 13.334], [0.0, 1.462, 13.334], [-10.578, 0.0, 13.334], [-8.462, 4.385, 13.334], [-6.347, 2.923, 13.334], [-4.231, 1.462, 13.334], [-14.809, 0.0, 13.334], [-12.694, 4.385, 13.334], [-10.578, 2.923, 13.334], [-8.462, 1.462, 13.334], [-14.809, 2.923, 13.334], [-12.694, 1.462, 13.334], [-2.116, 1.462, 11.181], [0.0, 0.0, 11.181], [-6.347, 1.462, 11.181], [-4.231, 0.0, 11.181], [-2.116, 4.385, 11.181], [0.0, 2.923, 11.181], [-10.578, 1.462, 11.181], [-8.462, 0.0, 11.181], [-6.347, 4.385, 11.181], [-4.231, 2.923, 11.181], [-14.809, 1.462, 11.181], [-12.694, 0.0, 11.181], [-10.578, 4.385, 11.181], [-8.462, 2.923, 11.181], [-14.809, 4.385, 11.181], [-12.694, 2.923, 11.181], [-2.116, 2.923, 8.998], [0.0, 1.462, 8.998], [-6.347, 2.923, 8.998], [-4.231, 1.462, 8.998], [-2.116, 0.0, 8.998], [0.0, 4.385, 8.998], [-10.578, 2.923, 8.998], [-8.462, 1.462, 8.998], [-6.347, 0.0, 8.998], [-4.231, 4.385, 8.998], [-14.809, 2.923, 8.998], [-12.694, 1.462, 8.998], [-10.578, 0.0, 8.998], [-8.462, 4.385, 8.998], [-14.809, 0.0, 8.998], [-12.694, 4.385, 8.998], [-2.116, 4.385, 7.0], [0.0, 2.923, 7.0], [-6.347, 4.385, 7.0], [-4.231, 2.923, 7.0], [-2.116, 1.462, 7.0], [0.0, 0.0, 7.0], [-10.578, 4.385, 7.0], [-8.462, 2.923, 7.0], [-6.347, 1.462, 7.0], [-4.231, 0.0, 7.0], [-14.809, 4.385, 7.0], [-12.694, 2.923, 7.0], [-10.578, 1.462, 7.0], [-8.462, 0.0, 7.0], [-14.809, 1.462, 7.0], [-12.694, 0.0, 7.0]]}, "structure_after_dft": {"cell_A": [[0.0, 5.847, 0.0], [-16.925, 0.0, 0.0], [0.0, 0.0, 27.716]], "symbols": ["Se", "Se", "Pd", "Pd", "Se", "Se", "Se", "Se", "Pd", "Pd", "Se", "Se", "Se", "Se", "Pd", "Pd", "Se", "Se", "V", "V", "V", "V", "V", "V", "V", "V", "V", "V", "V", "V", "V", "V", "V", "V", "V", "V", "V", "V", "V", "V", "V", "V", "V", "V", "V", "V", "V", "V", "V", "V", "V", "V", "V", "V", "V", "V", "V", "V", "V", "V", "V", "V", "V", "V", "V", "V", "V", "V", "V", "V", "V", "V", "V", "V", "V", "V", "V", "V", "V", "V", "V", "V", "V", "V", "V", "V", "V", "V", "V", "V", "V", "V", "V", "V", "V", "V", "V", "V"], "positions_A": [[-20.856, 3.373, 20.639], [-19.109, 4.775, 20.1], [-19.514, 5.428, 17.639], [-17.7, 7.473, 17.57], [-19.962, 8.63, 17.298], [-17.117, 4.292, 17.251], [-17.518, 1.9, 20.141], [-15.904, 6.111, 20.194], [-15.497, 6.065, 17.67], [-12.136, 7.228, 17.587], [-14.427, 8.284, 17.484], [-13.207, 4.95, 17.51], [-10.401, 3.106, 17.299], [-9.9, 5.963, 17.261], [-7.566, 5.244, 17.548], [-2.93, 7.04, 20.137], [-6.84, 8.664, 17.352], [-5.212, 5.89, 17.432], [-2.108, 4.324, 15.342], [0.01, 2.841, 15.321], [-6.304, 4.362, 15.409], [-4.319, 2.851, 15.299], [-2.167, 1.386, 15.347], [-0.033, 0.034, 15.363], [-10.589, 4.497, 15.346], [-8.477, 2.974, 15.462], [-6.349, 1.379, 15.475], [-4.165, -0.087, 15.325], [-14.839, 4.4, 15.507], [-12.659, 3.022, 15.517], [-10.549, 1.552, 15.343], [-8.418, 0.062, 15.24], [-14.849, 1.471, 15.322], [-12.688, 0.054, 15.345], [-2.116, 0.0, 13.257], [0.0, 4.385, 13.257], [-6.347, 0.0, 13.257], [-4.231, 4.385, 13.257], [-2.116, 2.923, 13.257], [0.0, 1.462, 13.257], [-10.578, 0.0, 13.257], [-8.462, 4.385, 13.257], [-6.347, 2.923, 13.257], [-4.231, 1.462, 13.257], [-14.809, 0.0, 13.257], [-12.694, 4.385, 13.257], [-10.578, 2.923, 13.257], [-8.462, 1.462, 13.257], [-14.809, 2.923, 13.257], [-12.694, 1.462, 13.257], [-2.116, 1.462, 11.183], [0.0, 0.0, 11.183], [-6.347, 1.462, 11.183], [-4.231, 0.0, 11.183], [-2.116, 4.385, 11.183], [0.0, 2.923, 11.183], [-10.578, 1.462, 11.183], [-8.462, 0.0, 11.183], [-6.347, 4.385, 11.183], [-4.231, 2.923, 11.183], [-14.809, 1.462, 11.183], [-12.694, 0.0, 11.183], [-10.578, 4.385, 11.183], [-8.462, 2.923, 11.183], [-14.809, 4.385, 11.183], [-12.694, 2.923, 11.183], [-2.116, 2.923, 9.06], [0.0, 1.462, 9.06], [-6.347, 2.923, 9.06], [-4.231, 1.462, 9.06], [-2.116, 0.0, 9.06], [0.0, 4.385, 9.06], [-10.578, 2.923, 9.06], [-8.462, 1.462, 9.06], [-6.347, 0.0, 9.06], [-4.231, 4.385, 9.06], [-14.809, 2.923, 9.06], [-12.694, 1.462, 9.06], [-10.578, 0.0, 9.06], [-8.462, 4.385, 9.06], [-14.809, 0.0, 9.06], [-12.694, 4.385, 9.06], [-2.116, 4.385, 7.068], [0.0, 2.923, 7.068], [-6.347, 4.385, 7.068], [-4.231, 2.923, 7.068], [-2.116, 1.462, 7.068], [0.0, 0.0, 7.068], [-10.578, 4.385, 7.068], [-8.462, 2.923, 7.068], [-6.347, 1.462, 7.068], [-4.231, 0.0, 7.068], [-14.809, 4.385, 7.068], [-12.694, 2.923, 7.068], [-10.578, 1.462, 7.068], [-8.462, 0.0, 7.068], [-14.809, 1.462, 7.068], [-12.694, 0.0, 7.068]]}}, {"contact_thickness": "6 planes", "contact_strains": [0.0057, -0.0173], "area_A2": 98.95, "weight": 0.5, "values": {"electron_barrier_eV": 0.998, "hole_barrier_eV": 1.247, "work_function_of_slab_underside_eV": 5.002, "vacuum_level_change_on_adding_sheet_eV": 0.323, "rigid_work_of_separation_J_per_m2": 5.241, "spacing_between_outer_planes_A": 2.036}, "largest_force_eV_per_A": 0.026, "structure_from_learned_potential": {"cell_A": [[0.0, 5.847, 0.0], [-16.925, 0.0, 0.0], [0.0, 0.0, 29.473]], "symbols": ["Se", "Se", "Pd", "Pd", "Se", "Se", "Se", "Se", "Pd", "Pd", "Se", "Se", "Se", "Se", "Pd", "Pd", "Se", "Se", "V", "V", "V", "V", "V", "V", "V", "V", "V", "V", "V", "V", "V", "V", "V", "V", "V", "V", "V", "V", "V", "V", "V", "V", "V", "V", "V", "V", "V", "V", "V", "V", "V", "V", "V", "V", "V", "V", "V", "V", "V", "V", "V", "V", "V", "V", "V", "V", "V", "V", "V", "V", "V", "V", "V", "V", "V", "V", "V", "V", "V", "V", "V", "V", "V", "V", "V", "V", "V", "V", "V", "V", "V", "V", "V", "V", "V", "V", "V", "V", "V", "V", "V", "V", "V", "V", "V", "V", "V", "V", "V", "V", "V", "V", "V", "V"], "positions_A": [[-21.047, 4.34, 22.473], [-19.657, 5.862, 21.473], [-20.975, 4.447, 19.852], [-16.805, 7.32, 19.732], [-18.995, 8.6, 19.58], [-16.824, 4.652, 19.521], [-16.774, 1.52, 22.241], [-14.886, 6.086, 22.299], [-14.548, 5.742, 19.841], [-11.489, 8.518, 19.897], [-14.079, 8.828, 19.574], [-12.132, 6.226, 19.65], [-10.478, 4.673, 20.781], [-9.154, 7.619, 19.501], [-8.336, 4.247, 19.677], [-4.051, 7.117, 19.723], [-5.997, 8.776, 19.618], [-6.523, 5.916, 19.584], [-2.115, 4.412, 17.648], [0.024, 2.952, 17.585], [-6.284, 4.394, 17.669], [-4.168, 2.916, 17.574], [-2.1, 1.403, 17.565], [0.014, 0.064, 17.503], [-10.59, 4.392, 17.875], [-8.423, 2.95, 17.472], [-6.293, 1.485, 17.608], [-4.196, -0.03, 17.52], [-14.828, 4.366, 17.588], [-12.681, 2.918, 17.54], [-10.672, 1.421, 17.564], [-8.49, 0.046, 17.647], [-14.809, 1.471, 17.621], [-12.789, -0.108, 17.437], [-2.116, 0.0, 15.482], [0.0, 4.385, 15.482], [-6.347, 0.0, 15.482], [-4.231, 4.385, 15.482], [-2.116, 2.923, 15.482], [0.0, 1.462, 15.482], [-10.578, 0.0, 15.482], [-8.462, 4.385, 15.482], [-6.347, 2.923, 15.482], [-4.231, 1.462, 15.482], [-14.809, 0.0, 15.482], [-12.694, 4.385, 15.482], [-10.578, 2.923, 15.482], [-8.462, 1.462, 15.482], [-14.809, 2.923, 15.482], [-12.694, 1.462, 15.482], [-2.116, 1.462, 13.33], [0.0, 0.0, 13.33], [-6.347, 1.462, 13.33], [-4.231, 0.0, 13.33], [-2.116, 4.385, 13.33], [0.0, 2.923, 13.33], [-10.578, 1.462, 13.33], [-8.462, 0.0, 13.33], [-6.347, 4.385, 13.33], [-4.231, 2.923, 13.33], [-14.809, 1.462, 13.33], [-12.694, 0.0, 13.33], [-10.578, 4.385, 13.33], [-8.462, 2.923, 13.33], [-14.809, 4.385, 13.33], [-12.694, 2.923, 13.33], [-2.116, 2.923, 11.178], [0.0, 1.462, 11.178], [-6.347, 2.923, 11.178], [-4.231, 1.462, 11.178], [-2.116, 0.0, 11.178], [0.0, 4.385, 11.178], [-10.578, 2.923, 11.178], [-8.462, 1.462, 11.178], [-6.347, 0.0, 11.178], [-4.231, 4.385, 11.178], [-14.809, 2.923, 11.178], [-12.694, 1.462, 11.178], [-10.578, 0.0, 11.178], [-8.462, 4.385, 11.178], [-14.809, 0.0, 11.178], [-12.694, 4.385, 11.178], [-2.116, 4.385, 9.001], [0.0, 2.923, 9.001], [-6.347, 4.385, 9.001], [-4.231, 2.923, 9.001], [-2.116, 1.462, 9.001], [0.0, 0.0, 9.001], [-10.578, 4.385, 9.001], [-8.462, 2.923, 9.001], [-6.347, 1.462, 9.001], [-4.231, 0.0, 9.001], [-14.809, 4.385, 9.001], [-12.694, 2.923, 9.001], [-10.578, 1.462, 9.001], [-8.462, 0.0, 9.001], [-14.809, 1.462, 9.001], [-12.694, 0.0, 9.001], [-2.116, 0.0, 7.0], [0.0, 4.385, 7.0], [-6.347, 0.0, 7.0], [-4.231, 4.385, 7.0], [-2.116, 2.923, 7.0], [0.0, 1.462, 7.0], [-10.578, 0.0, 7.0], [-8.462, 4.385, 7.0], [-6.347, 2.923, 7.0], [-4.231, 1.462, 7.0], [-14.809, 0.0, 7.0], [-12.694, 4.385, 7.0], [-10.578, 2.923, 7.0], [-8.462, 1.462, 7.0], [-14.809, 2.923, 7.0], [-12.694, 1.462, 7.0]]}, "structure_after_dft": {"cell_A": [[0.0, 5.847, 0.0], [-16.925, 0.0, 0.0], [0.0, 0.0, 29.473]], "symbols": ["Se", "Se", "Pd", "Pd", "Se", "Se", "Se", "Se", "Pd", "Pd", "Se", "Se", "Se", "Se", "Pd", "Pd", "Se", "Se", "V", "V", "V", "V", "V", "V", "V", "V", "V", "V", "V", "V", "V", "V", "V", "V", "V", "V", "V", "V", "V", "V", "V", "V", "V", "V", "V", "V", "V", "V", "V", "V", "V", "V", "V", "V", "V", "V", "V", "V", "V", "V", "V", "V", "V", "V", "V", "V", "V", "V", "V", "V", "V", "V", "V", "V", "V", "V", "V", "V", "V", "V", "V", "V", "V", "V", "V", "V", "V", "V", "V", "V", "V", "V", "V", "V", "V", "V", "V", "V", "V", "V", "V", "V", "V", "V", "V", "V", "V", "V", "V", "V", "V", "V", "V", "V"], "positions_A": [[-21.404, 4.412, 22.287], [-19.814, 5.869, 21.499], [-20.981, 4.44, 19.76], [-16.804, 7.294, 19.638], [-18.959, 8.63, 19.48], [-16.815, 4.712, 19.403], [-16.44, 1.726, 22.07], [-14.818, 5.983, 22.235], [-14.471, 5.87, 19.749], [-11.454, 9.026, 19.667], [-13.985, 9.02, 19.461], [-12.075, 6.483, 19.913], [-10.951, 4.901, 21.46], [-9.176, 7.807, 19.466], [-9.18, 4.556, 19.654], [-3.981, 7.069, 19.62], [-5.949, 8.686, 19.529], [-6.959, 5.753, 19.507], [-2.109, 4.41, 17.56], [0.007, 2.949, 17.52], [-6.308, 4.361, 17.609], [-4.19, 2.882, 17.539], [-2.082, 1.41, 17.484], [0.009, 0.096, 17.381], [-10.578, 4.364, 17.529], [-8.396, 2.987, 17.451], [-6.324, 1.417, 17.567], [-4.22, -0.062, 17.452], [-14.872, 4.42, 17.495], [-12.713, 2.86, 17.39], [-10.694, 1.417, 17.6], [-8.482, 0.055, 17.498], [-14.799, 1.49, 17.555], [-12.724, -0.067, 17.576], [-2.116, 0.0, 15.409], [0.0, 4.385, 15.409], [-6.347, 0.0, 15.409], [-4.231, 4.385, 15.409], [-2.116, 2.923, 15.409], [0.0, 1.462, 15.409], [-10.578, 0.0, 15.409], [-8.462, 4.385, 15.409], [-6.347, 2.923, 15.409], [-4.231, 1.462, 15.409], [-14.809, 0.0, 15.409], [-12.694, 4.385, 15.409], [-10.578, 2.923, 15.409], [-8.462, 1.462, 15.409], [-14.809, 2.923, 15.409], [-12.694, 1.462, 15.409], [-2.116, 1.462, 13.321], [0.0, 0.0, 13.321], [-6.347, 1.462, 13.321], [-4.231, 0.0, 13.321], [-2.116, 4.385, 13.321], [0.0, 2.923, 13.321], [-10.578, 1.462, 13.321], [-8.462, 0.0, 13.321], [-6.347, 4.385, 13.321], [-4.231, 2.923, 13.321], [-14.809, 1.462, 13.321], [-12.694, 0.0, 13.321], [-10.578, 4.385, 13.321], [-8.462, 2.923, 13.321], [-14.809, 4.385, 13.321], [-12.694, 2.923, 13.321], [-2.116, 2.923, 11.196], [0.0, 1.462, 11.196], [-6.347, 2.923, 11.196], [-4.231, 1.462, 11.196], [-2.116, 0.0, 11.196], [0.0, 4.385, 11.196], [-10.578, 2.923, 11.196], [-8.462, 1.462, 11.196], [-6.347, 0.0, 11.196], [-4.231, 4.385, 11.196], [-14.809, 2.923, 11.196], [-12.694, 1.462, 11.196], [-10.578, 0.0, 11.196], [-8.462, 4.385, 11.196], [-14.809, 0.0, 11.196], [-12.694, 4.385, 11.196], [-2.116, 4.385, 9.085], [0.0, 2.923, 9.085], [-6.347, 4.385, 9.085], [-4.231, 2.923, 9.085], [-2.116, 1.462, 9.085], [0.0, 0.0, 9.085], [-10.578, 4.385, 9.085], [-8.462, 2.923, 9.085], [-6.347, 1.462, 9.085], [-4.231, 0.0, 9.085], [-14.809, 4.385, 9.085], [-12.694, 2.923, 9.085], [-10.578, 1.462, 9.085], [-8.462, 0.0, 9.085], [-14.809, 1.462, 9.085], [-12.694, 0.0, 9.085], [-2.116, 0.0, 7.088], [0.0, 4.385, 7.088], [-6.347, 0.0, 7.088], [-4.231, 4.385, 7.088], [-2.116, 2.923, 7.088], [0.0, 1.462, 7.088], [-10.578, 0.0, 7.088], [-8.462, 4.385, 7.088], [-6.347, 2.923, 7.088], [-4.231, 1.462, 7.088], [-14.809, 0.0, 7.088], [-12.694, 4.385, 7.088], [-10.578, 2.923, 7.088], [-8.462, 1.462, 7.088], [-14.809, 2.923, 7.088], [-12.694, 1.462, 7.088]]}}], "notes_on_the_results": {"notes": ["in the second cell, the atoms of the sheet's lowest plane lie from 1.89 to 2.40 Å over the contact's top plane, and the barriers are means over places that differ by up to 0.19 eV", "a bond in the sheet has changed by over 10%, so the barriers only say where the free sheet's edges would lie"]}, "run_times": ["starting structure from the learned potential PET-MAD, 2 runs (98 to 114 atoms): 117 to 132 s each on 16 vCPUs (AMD EPYC).", "r²SCAN+rVV10 relaxation in our DFT code, 3 runs (98 to 114 atoms): 1,449 to 3,341 s each on 60 vCPUs (AMD EPYC).", "r²SCAN+rVV10 single point in our DFT code, 2 runs (98 to 114 atoms): 194 to 201 s each on 60 vCPUs (AMD EPYC).", "r²SCAN+rVV10 single points on the whole and its two parts in our DFT code, 2 runs (98 to 114 atoms): 290 to 342 s each on 60 vCPUs (AMD EPYC)."]}